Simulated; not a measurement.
{"formula": "WRu2Ir", "space_group": "Amm2", "property": "relaxed structure and formation energy", "method": {"name": "r²SCAN", "program": "dft", "known_error": "On alloys and other crystals with few anions or none in our tests, it missed measured formation enthalpies by 0.05 eV per atom and volumes by 1.5% on average. Its competing phases and elements may have used any of our builds. Put on one zero, their energies agreed within 0.13 meV per atom in nine of ten, but about one magnetic run in fifty ended in another state."}, "notes": ["A learned potential took the relaxation's first steps, and DFT finished it. No distortion of lower symmetry was looked for, except any that an order of spins or orbitals brings, so the crystal may be unstable against one.", "The values with spin–orbit coupling rest on a further run, with no atom moved. All the others leave it out.", "The hull is built from a list of measured and predicted phases of these elements, in the same method. Most of those were relaxed by a learned potential and then loosely by DFT, which in a few left the potential's cell as it was.", "In our tests the cohesive energies of 22 transition metals missed by 0.4 eV per atom on average, and a compound carries its elements' errors in proportion.", "The states at the Fermi level are averaged over about 0.1 eV.", "A label such as W1 counts that element's sites, in the structure's order.", "The formation energy is relative to bcc W, hcp Ru and fcc Ir."], "structure": {"cell": {"a": 4.359, "b": 5.466, "c": 9.502}, "sites": [["W", "2a", 0, 0, 0], ["W", "2b", 0.5, 0, 0.3357], ["Ru", "2a", 0, 0, 0.5025], ["Ru", "2b", 0.5, 0, 0.8352], ["Ru", "4d", 0, 0.249, 0.7525], ["Ir", "4e", 0.5, 0.2488, 0.5851]], "relaxed_in": "r²SCAN", "before_relaxation": {"source": "a calculated one from the Open Quantum Materials Database", "space_group": "Amm2", "cell": {"a": 4.39, "b": 5.505, "c": 9.57}, "sites": [["W", "2a", 0, 0, 0], ["W", "2b", 0.5, 0, 0.3339], ["Ru", "2a", 0, 0, 0.5013], ["Ru", "2b", 0.5, 0, 0.8337], ["Ru", "4d", 0, 0.2487, 0.7514], ["Ir", "4e", 0.5, 0.2483, 0.584]]}}, "values": {"formation_energy_eV_per_atom": -0.226, "energy_above_hull_meV_per_atom": 15, "cohesive_energy_eV_per_atom": 7.15, "band_gap_eV": 0.0, "states_at_fermi_level_per_eV_per_atom": 0.63, "unenhanced_sommerfeld_coefficient_mJ_per_K2_per_mol_of_atoms": 1.49, "density_g_per_cm3": 16.96, "volume_Å3_per_atom": 14.15, "magnetic_order": "none", "formation_energy_with_spin_orbit_eV_per_atom": -0.222, "band_gap_with_spin_orbit_eV": 0.0, "states_at_fermi_level_with_spin_orbit_per_eV_per_atom": 0.63, "dimensions_of_bonding": 3, "is_polar": true, "nearest_neighbours_Å": {"W–Ru": 2.68, "Ru–Ir": 2.69, "Ru–Ru": 2.69}, "neighbours": {"W1": "8 Ru at 2.68 to 2.76 Å and 4 Ir at 2.70 Å [anticuboctahedron]", "W2": "8 Ru (4 at 2.69, 2 at 2.70 and 2 at 2.73 Å) and 4 Ir (2 at 2.73 and 2 at 2.75 Å) [anticuboctahedron]", "Ru1": "4 Ir at 2.69 Å, 4 W (2 at 2.70 and 2 at 2.73 Å) and 4 Ru at 2.74 Å [anticuboctahedron]", "Ru2": "4 W (2 at 2.68 and 2 at 2.73 Å), 4 Ru at 2.69 Å and 4 Ir at 2.74 Å [anticuboctahedron]", "Ru3": "6 Ru (2 at 2.69, 1 at 2.72 and 3 at 2.74 Å), 4 W (2 at 2.69, 1 at 2.72 and 1 at 2.76 Å) and 2 Ir at 2.70 Å [anticuboctahedron]", "Ir": "6 Ru (2 at 2.69, 2 at 2.70 and 2 at 2.74 Å), 4 W (2 at 2.70, 1 at 2.73 and 1 at 2.75 Å) and 2 Ir at 2.72 and 2.75 Å [anticuboctahedron]"}, "shortest_distances_of_other_pairs_Å": {"W–W": 3.83}, "lowest_mixture_of_other_formulas": [{"formula": "W2Ru3Ir3", "space_group": "Pm", "share_of_atoms": 0.5, "formation_energy_eV_per_atom": -0.305, "structure_is_from": "OQMD"}, {"formula": "W2Ru5Ir", "space_group": "Amm2", "share_of_atoms": 0.5, "formation_energy_eV_per_atom": -0.146, "structure_is_from": "OQMD"}], "energy_above_that_mixture_meV_per_atom": 0}, "notes_on_the_results": {"notes": ["The crystal lies 15 meV per atom above another structure of this formula, one built by analogy with a form of WOs₂Ir, in space group Cmcm. That structure has a formation energy of −0.241 eV per atom and 14.1 Å³ per atom, and is listed with 8 atoms in its primitive cell. On its own mesh of k-points, that structure's gap is zero in r²SCAN.", "No lower state came from starting with parallel or opposed spins."]}, "run_times": {"relaxation_and_ground_state": ["The learned potential PET-MAD, first guess at the structure, which DFT may not use (8 atoms): 17 s on 4 vCPUs (AMD EPYC).", "r²SCAN single point, 11 runs (8 atoms): from 22 s (300 k-points, light settings) to 49 s (300 k-points, spin-polarised, light settings) on 4 vCPUs (Intel Xeon), summing to 6.6 min.", "r²SCAN single point (16 atoms, 150 k-points, spin-polarised, light settings): 24 s on 16 vCPUs (Intel Xeon).", "r²SCAN relaxation, 2 runs (8 atoms): 18 s (320 k-points, 6 steps) and 31 s (864 k-points, 4 steps) on 16 vCPUs (Intel Xeon).", "r²SCAN single point with band energies (8 atoms, 441 k-points, bands at 317 k-points): 22 s on 16 vCPUs (Intel Xeon).", "r²SCAN single point with density of states (8 atoms, 189 k-points, 1,512-point k-mesh for the density of states): 68 s on 4 vCPUs (Intel Xeon).", "r²SCAN+SOC single point with density of states (8 atoms, 189 k-points, 1,512-point k-mesh for the density of states): 61 s on 16 vCPUs (Intel Xeon).", "Together these used 74 vCPU-minutes."]}}